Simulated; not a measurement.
{"formula": "MnSiO3", "space_group": "Pbcn", "property": "effective masses", "method": {"name": "r²SCAN+U without spin–orbit coupling or phonons, as the bare bands' conductivity masses, averaged over each edge's carriers at 300 K", "program": "The DFT code and BoltzTraP2 26.3.1"}, "notes": ["A carrier's mass is the harmonic mean over directions.", "The distance to the next band is the least at one k-point, among the states within 0.1 eV of the edge.", "The moments are held in their order, which a real crystal may have lost at 300 K. Another order, even of nearly the same energy, can halve or double a heavy mass.", "These masses can depend strongly on the U, and with the same U two codes differed by a quarter in one of our tests. Real carriers in such a crystal may hop as small polarons, which are left out.", "Coordinates of k are in the reciprocal axes of the conventional cell.", "The remaining notes are on the crystal's structure and ground state.", "In our tests on oxides of divalent Mn or Ni, the gap in r²SCAN with a U was mostly too narrow, by up to 1.8 eV.", "r²SCAN+U can choose the wrong magnetic order, or give one to a crystal that really has none."], "caution": "Some of these results are doubtful; see the notes after them.", "structure": {"cell": {"a": 9.442, "b": 9.155, "c": 5.395}, "sites": [["Mn", "4c", 0, 0.1007, 0.25], ["Mn", "4c", 0, 0.7361, 0.25], ["Si", "8d", 0.2057, 0.4127, 0.0856], ["O", "8d", 0.123, 0.0914, 0.587], ["O", "8d", 0.1271, 0.258, 0.0656], ["O", "8d", 0.1504, 0.4969, 0.8308]], "relaxed_in": "r²SCAN+U (U = 1.7 eV on Mn)", "starting_structure": "a calculated one from the Alexandria database"}, "values": {"electron_mass_mₑ": 0.46, "electron_masses_by_direction_mₑ": {"along c": 0.45, "along b": 0.47, "along a": 0.47}, "electron_density_of_states_mass_mₑ": 0.46, "effective_density_of_conduction_states_at_300_K_per_cm3": 7.8e+18, "conduction_bottom_at": "Γ", "distance_to_the_next_conduction_band_of_its_spin_eV": 1.16, "hole_mass_mₑ": 11, "hole_masses_by_direction_mₑ": {"along b": 8.9, "along a": 9.9, "along c": 17}, "hole_density_of_states_mass_mₑ": 9.8, "effective_density_of_valence_states_at_300_K_per_cm3": 7.7e+20, "valence_top_at": "near k = (0.5, 0.5, 0.24)", "distance_to_the_next_valence_band_of_its_spin_eV": 0.0}, "ground_state": {"method": "r²SCAN+U", "program": "dft", "energy_above_hull_meV_per_atom": 6, "magnetic_order": "antiferromagnetic"}, "notes_on_the_results": {"notes": ["The remaining notes are on the crystal's structure and ground state.", "The crystal lies 6 meV per atom above another structure of this formula, a measured one (COD 1544673) in space group P-1."], "on_the_method": {"known_error": "We have no test on magnets or on bands as narrow as its holes', whose masses depend strongly on the functional and the U, and whose real carriers often hop as small polarons."}}, "run_times": {"this_property": ["r²SCAN+U single point with band energies, 6 runs (40 atoms, 90 k-points, spin-polarised): from 46 s (bands at 1 k-point) to 5.1 min (bands at 320 k-points) on 16 vCPUs (AMD EPYC), summing to 17 min.", "BoltzTraP2, band interpolation and Boltzmann transport (40 atoms, 14 bands, 289 irreducible k-points): 8 s on 4 vCPUs (AMD EPYC).", "Together these used 4.4 vCPU-hours."]}}